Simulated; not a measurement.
{"molecule": "CoH(CO)4", "what": "How tetracarbonylhydridocobalt ionises, takes up an electron and breaks into ions, in the gas", "formula": "C4HCoO4", "ligands": {"CO": "carbonyl"}, "about": "Each species is calculated as one molecule in vacuum, in its lowest form found. Molecules are chosen to fill series, and some have never been made.", "series": ["The ions of MH(CO)4, in the gas", "The ions of Co(CO)4X, in the gas", "The ions of CoH(CO)ₙ, in the gas", "Ions by the loss of H from MH(CO)4, in the gas", "Ions by the loss of X from Co(CO)4X, in the gas", "Ions by the loss of H from CoH(CO)ₙ, in the gas", "Ions by the loss of CO from MH(CO)4, in the gas", "Ions by the loss of CO from Co(CO)4X, in the gas", "Ions by the loss of CO from CoH(CO)ₙ, in the gas"], "method": {"program": "PySCF 2.15.1, with density fitting. Our own code converges most of its orbitals, by direct minimisation, moves the atoms, and does some of its sums in a faster order.", "structures": "Relaxed in ωB97X-D3(BJ) and def2-TZVP (def2-SVP on C and H past 12 atoms), with core potentials beyond Kr, and with diffuse s and p functions for an anion. Differences of its forces gave the harmonic vibrations. Hirshfeld's charges and spins rest on spherical, spin-restricted Hartree–Fock atoms in their ground configurations, with fractional fillings.", "search": "A neutral's shapes, conformers and spins were searched with the learned potential OrbMol-v2, and then with DFT. Each ion was relaxed in its likely spins, first in def2-SVP, from the neutral's structure, from forms that the potential proposed and, with up to 8 atoms, from stretched and bent ones. It's the lowest form that any start reached, even if its bonds changed. Other isomers weren't searched for, and may lie lower. For CoH(CO)4⁻, a low form with other bonds that the search had passed over was then tried in ωB97M-V. Whatever its spin, such a further form is given only if, with the shared terms, it's over 0.05 eV below the first in ωB97M-V, and below it in another functional too.", "energies": "Differences of single points on those structures, with all electrons and scalar relativity (X2C), in x2c-TZVPPall with diffuse s, p and d functions (on H, x2c-TZVPall with a diffuse s). Each electronic state is the lowest found in ωB97X-D3(BJ), and the other methods start from it. Open shells are unrestricted, and so is a singlet where that was found to lower it. The main method is ωB97M-V, whose VV10 term is added after convergence, and B2GP-PLYP is a double hybrid. Each species has the spin that is lowest in ωB97M-V, unless all three other functionals put another lower. PBE0, and r²SCAN more so, tend to spread a hole or an extra electron too widely, which makes such ions too stable. An anion counts only if it holds its electron, in ωB97M-V and at its own structure, since the energy of one that doesn't depends on the basis.", "shared_terms": "Every method's value includes the same spin–orbit shift, from two-component X2C with Boettger's screening, in a split-valence basis, with 30% exact and 70% non-collinear Slater exchange, whose spin part is scaled where a transition metal's spin would otherwise change. In tests that scaling itself lowered a state by up to 0.14 eV (2% of an ionisation energy), and which states had it isn't recorded. The shift can also miss much of a degenerate level's lowering, which matters most in small radicals of heavy metals. Adiabatic values and thresholds are for 0 K, with the same unscaled zero-point energies. Vertical ones have none. An affinity is positive where the anion lies below the neutral.", "neutrals_whose_search_was_refined_in_PBE0-D3(BJ)_in_dft": ["CoH(CO)4", "Co(CO)4", "CoH(CO)3", "CO"]}, "checks_against_measurements": ["On 24 measured vertical ionisation energies of transition metals' compounds (d⁰ and d¹⁰ halides and oxides, metallocenes and two carbonyls), ωB97M-V is off by a mean of 0.22 eV (2.3%), which passes the limit of 5% that was set beforehand, as do its trends. It had no case like this one, so this counts as unchecked.", "On 23 measured adiabatic ionisation energies of transition metals' compounds (small oxides, carbonyls, Cp compounds and three monofluorides), ωB97M-V is off by a mean of 0.22 eV (2.9%), which passes the limit of 5% that was set beforehand, as do its trends. It had no case like this one, so this counts as unchecked.", "On 36 measured adiabatic electron affinities of transition metals' compounds (mostly oxides and carbonyls, with only two halides), ωB97M-V is off by a mean of 0.20 eV (9.8%), which passes the limit of 12% that was set beforehand, as do its trends. It had no case like this one, so this counts as unchecked.", "On 14 measured vertical detachment energies (two thirds of them of metal halides' closed-shell anions), ωB97M-V is off by a mean of 0.13 eV (2.7%), but that is too few to judge. It gave no value for 1 more. Its mean signed error is -2.0%, and its largest is 0.22 eV. Its differences between related molecules are 17% off, and 5 of the 5 that are clearly not zero have the right sign. The other methods' mean errors are PBE0-D3(BJ) 11.1% on 14, r²SCAN-D4 15.0% on 14, B2GP-PLYP-D3(BJ) 5.4% on 14, CCSD(T) 1.2% on 14.", "On 16 measured thresholds of dissociative ionisation (of halomethanes, three hydrides and three carbonyls), ωB97M-V is off by a mean of 0.25 eV (2.1%), which passes the limit of 3% that was set beforehand, as do its trends. It had no case like this one, so this counts as unchecked.", "Vertical affinities and the other thresholds have no check of their own."], "check_of_the_search": "120 of these molecules, of up to 25 atoms, were drawn at random and calculated again from other starts, with twice the search. Of 63 main-group ones, 59 kept their ionisation energies and adiabatic affinity within 0.05 eV (about 0.5% of an ionisation energy), and in 1 a value changed by over 0.2 eV or only one search found the ion. Of 57 with a transition metal, 54 kept their ionisation energies and adiabatic affinity within 0.05 eV (about 0.5% of an ionisation energy), and in none a value changed by over 0.2 eV or only one search found the ion.", "check_in_a_second_code": "Psi4 1.11 repeated ωB97M-V's single points for 56 small molecules drawn at random, from its own first guess and with no search for the electronic state. Of 99 adiabatic ionisation energies and affinities, 88 agree within 0.02 eV (about 0.2% of an ionisation energy, or 1% of an affinity), and 9 differ by over 0.1 eV. In 8 of those Psi4's total energies are the higher, as they would be if it stopped in a higher state. The median difference is 0.3 meV. ", "doubts": ["Some of these results are doubtful; see the notes after them."], "ionisation": {"vertical_ionisation_energy": {"eV": {"ωB97M-V": 8.53, "PBE0-D3(BJ)": 8.71, "r²SCAN-D4": 9.06, "B2GP-PLYP-D3(BJ)": 10.1}, "agreement": "They agree on its sign, and span 1.57 eV (18% of ωB97M-V's).", "of_which_eV": {"spin–orbit": -0.01}}, "adiabatic_ionisation_energy": {"eV": {"ωB97M-V": 7.66, "PBE0-D3(BJ)": 7.99, "r²SCAN-D4": 8.55, "B2GP-PLYP-D3(BJ)": 9.7}, "agreement": "They agree on its sign, and span 2.04 eV (27% of ωB97M-V's).", "of_which_eV": {"zero-point": -0.03, "spin–orbit": 0.0}}, "the_ion's_relaxation_from_the_neutral's_structure_in_ωB97M-V_eV": -0.84, "the_orbital_that_is_emptied_in_ωB97M-V": {"percent_on": {"Co 3d": 66, "C 2p": 15, "O 2p": 11, "C 2s": 5}, "rms_radius_Å": 1.4, "without_that_electron_it_is_a": "doublet"}}, "attachment": {"adiabatic_electron_affinity": {"eV": {"ωB97M-V": 0.43, "PBE0-D3(BJ)": 0.68, "r²SCAN-D4": 0.88, "B2GP-PLYP-D3(BJ)": -0.6}, "agreement": "They disagree on its sign, and span 1.48 eV (344% of ωB97M-V's).", "of_which_eV": {"zero-point": 0.12, "spin–orbit": 0.0}}, "anion's_vertical_detachment_energy": {"eV": {"ωB97M-V": 1.37, "PBE0-D3(BJ)": 1.69, "r²SCAN-D4": 1.83, "B2GP-PLYP-D3(BJ)": 0.65}, "agreement": "They agree on its sign, and span 1.18 eV (86% of ωB97M-V's).", "of_which_eV": {"spin–orbit": 0.0}}, "the_extra_electron's_orbital_in_the_relaxed_anion_in_ωB97M-V": {"percent_on": {"C 2p": 36, "Co 3d": 24, "O 2p": 19, "H 1s": 9, "C 2s": 7, "beyond the free atoms' filled and partly filled shells": 4}, "rms_radius_Å": 2.0, "without_that_electron_it_is_a": "singlet"}, "notes": ["At the neutral's structure, CoH(CO)4⁻ isn't bound in these calculations, so no vertical affinity is given."]}, "breaking": {"a_threshold_is": "The least energy that an electron has to bring, for two parts at rest in their lowest forms. An ion can appear later than that, since no barrier or rate of breaking is calculated, and attachment happens only at the molecule's resonances, which aren't calculated either. A negative threshold means that the step gives out energy. To break a bond into neutrals or an ion pair, an electron usually has to excite the molecule first, which can take several eV more than the energy given. Only the breaks that are listed were calculated, and another, such as one within a ligand or the loss of H2 or HX, may need less.", "breaks": [{"parts": [{"species": "Co(CO)4", "name": "tetracarbonylcobalt", "spins": {"Co(CO)4": "doublet", "Co(CO)4⁺": "triplet", "Co(CO)4⁻": "singlet"}, "in_ωB97M-V_eV": {"adiabatic ionisation energy": 7.02, "adiabatic electron affinity": 2.27}}, {"species": "H", "name": "hydrogen atom", "spins": {"H": "doublet", "H⁺": "singlet", "H⁻": "singlet"}, "in_ωB97M-V_eV": {"adiabatic ionisation energy": 13.45, "adiabatic electron affinity": 0.76}}], "thresholds": [{"bond dissociation energy at 0 K": "CoH(CO)4 → Co(CO)4 + H", "eV": {"ωB97M-V": 2.5, "PBE0-D3(BJ)": 2.43, "r²SCAN-D4": 2.68, "B2GP-PLYP-D3(BJ)": 3.97}, "agreement": "They agree on its sign, and span 1.54 eV (62% of ωB97M-V's).", "of_which_eV": {"zero-point": -0.26, "spin–orbit": 0.0}}, {"dissociative ionisation": "e⁻ + CoH(CO)4 → Co(CO)4⁺ + H + 2 e⁻", "eV": {"ωB97M-V": 9.51, "PBE0-D3(BJ)": 9.85, "r²SCAN-D4": 10.79, "B2GP-PLYP-D3(BJ)": 11.6}, "agreement": "They agree on its sign, and span 2.09 eV (22% of ωB97M-V's).", "of_which_eV": {"zero-point": -0.3, "spin–orbit": 0.0}, "dissociation_energy_of_CoH(CO)4⁺_into_these_in_ωB97M-V_eV": 1.85}, {"dissociative ionisation": "e⁻ + CoH(CO)4 → Co(CO)4 + H⁺ + 2 e⁻", "eV": {"ωB97M-V": 15.95, "PBE0-D3(BJ)": 16.07, "r²SCAN-D4": 16.29, "B2GP-PLYP-D3(BJ)": 17.55}, "agreement": "They agree on its sign, and span 1.60 eV (10% of ωB97M-V's).", "of_which_eV": {"zero-point": -0.26, "spin–orbit": 0.0}, "dissociation_energy_of_CoH(CO)4⁺_into_these_in_ωB97M-V_eV": 8.29}, {"dissociative attachment": "e⁻ + CoH(CO)4 → Co(CO)4⁻ + H", "eV": {"ωB97M-V": 0.23, "PBE0-D3(BJ)": -0.1, "r²SCAN-D4": -0.37, "B2GP-PLYP-D3(BJ)": -2.35}, "agreement": "They disagree on its sign, and span 2.58 eV (1122% of ωB97M-V's).", "of_which_eV": {"zero-point": -0.23, "spin–orbit": 0.0}, "dissociation_energy_of_CoH(CO)4⁻_into_these_in_ωB97M-V_eV": 0.65}, {"dissociative attachment": "e⁻ + CoH(CO)4 → Co(CO)4 + H⁻", "eV": {"ωB97M-V": 1.74, "PBE0-D3(BJ)": 1.85, "r²SCAN-D4": 2.0, "B2GP-PLYP-D3(BJ)": 3.46}, "agreement": "They agree on its sign, and span 1.72 eV (99% of ωB97M-V's).", "of_which_eV": {"zero-point": -0.26, "spin–orbit": 0.0}, "dissociation_energy_of_CoH(CO)4⁻_into_these_in_ωB97M-V_eV": 2.16}, {"ion pair": "e⁻ + CoH(CO)4 → Co(CO)4⁺ + H⁻ + e⁻", "eV": {"ωB97M-V": 8.75, "PBE0-D3(BJ)": 9.27, "r²SCAN-D4": 10.11, "B2GP-PLYP-D3(BJ)": 11.09}, "agreement": "They agree on its sign, and span 2.34 eV (27% of ωB97M-V's).", "of_which_eV": {"zero-point": -0.3, "spin–orbit": 0.0}}]}, {"parts": [{"species": "CoH(CO)3", "name": "tricarbonylhydridocobalt", "spins": {"CoH(CO)3": "singlet", "CoH(CO)3⁺": "doublet", "CoH(CO)3⁻": "doublet"}, "in_ωB97M-V_eV": {"adiabatic ionisation energy": 7.19, "adiabatic electron affinity": 1.56}}, {"species": "CO", "name": "carbon monoxide", "spins": {"CO": "singlet", "CO⁺": "doublet"}, "in_ωB97M-V_eV": {"adiabatic ionisation energy": 14.21}, "notes": ["No form of CO⁻ was found that holds its electron and lies less than 1 eV above CO, in ωB97X-D3(BJ) and without zero-point energy."]}], "thresholds": [{"bond dissociation energy at 0 K": "CoH(CO)4 → CoH(CO)3 + CO", "eV": {"ωB97M-V": 1.35, "PBE0-D3(BJ)": 1.54, "r²SCAN-D4": 1.87, "B2GP-PLYP-D3(BJ)": 2.25}, "agreement": "They agree on its sign, and span 0.90 eV (67% of ωB97M-V's).", "of_which_eV": {"zero-point": -0.12, "spin–orbit": 0.0}}, {"dissociative ionisation": "e⁻ + CoH(CO)4 → CoH(CO)3⁺ + CO + 2 e⁻", "eV": {"ωB97M-V": 8.53, "PBE0-D3(BJ)": 9.02, "r²SCAN-D4": 9.83, "B2GP-PLYP-D3(BJ)": 10.84}, "agreement": "They agree on its sign, and span 2.31 eV (27% of ωB97M-V's).", "of_which_eV": {"zero-point": -0.11, "spin–orbit": 0.0}, "dissociation_energy_of_CoH(CO)4⁺_into_these_in_ωB97M-V_eV": 0.87}, {"dissociative ionisation": "e⁻ + CoH(CO)4 → CoH(CO)3 + CO⁺ + 2 e⁻", "eV": {"ωB97M-V": 15.56, "PBE0-D3(BJ)": 15.52, "r²SCAN-D4": 15.7, "B2GP-PLYP-D3(BJ)": 16.27}, "agreement": "They agree on its sign, and span 0.75 eV (5% of ωB97M-V's).", "of_which_eV": {"zero-point": -0.12, "spin–orbit": 0.0}, "dissociation_energy_of_CoH(CO)4⁺_into_these_in_ωB97M-V_eV": 7.9}, {"dissociative attachment": "e⁻ + CoH(CO)4 → CoH(CO)3⁻ + CO", "eV": {"ωB97M-V": -0.22, "PBE0-D3(BJ)": -0.22, "r²SCAN-D4": -0.27, "B2GP-PLYP-D3(BJ)": 1.56}, "agreement": "They disagree on its sign, and span 1.83 eV (832% of ωB97M-V's).", "of_which_eV": {"zero-point": -0.17, "spin–orbit": 0.0}, "dissociation_energy_of_CoH(CO)4⁻_into_these_in_ωB97M-V_eV": 0.21}, {"ion pair": "e⁻ + CoH(CO)4 → CoH(CO)3⁻ + CO⁺ + e⁻", "eV": {"ωB97M-V": 14.0, "PBE0-D3(BJ)": 13.76, "r²SCAN-D4": 13.57, "B2GP-PLYP-D3(BJ)": 15.58}, "agreement": "They agree on its sign, and span 2.01 eV (14% of ωB97M-V's).", "of_which_eV": {"zero-point": -0.16, "spin–orbit": 0.0}}]}], "notes": ["In ωB97M-V the lowest dissociative ionisation here is e⁻ + CoH(CO)4 → CoH(CO)3⁺ + CO + 2 e⁻, at 8.53 eV. It's the lowest in the other methods too.", "In ωB97M-V the lowest dissociative attachment here is e⁻ + CoH(CO)4 → CoH(CO)3⁻ + CO, at -0.22 eV. Another is lower in r²SCAN-D4 and B2GP-PLYP-D3(BJ)."]}, "structures": [{"species": "CoH(CO)4", "spin": "singlet", "in_ωB97X-D3(BJ)": {"parts": [{"part": "Co", "count": 1, "Hirshfeld_charge_e": -0.06}, {"part": "H", "count": 1, "distances_Å": {"Co–H": 1.47}, "Hirshfeld_charge_e": -0.01}, {"part": "CO", "count": 3, "distances_Å": {"Co–C": 1.797}, "Hirshfeld_charge_e": 0.01}, {"part": "CO", "count": 1, "distances_Å": {"Co–C": 1.809}, "Hirshfeld_charge_e": 0.05}], "angles_degrees": {"C–Co–C": [99, 118], "C–Co–H": [81, 180]}, "zero_point_energy_eV": 1.135, "atoms_Å": "Co 0.000 0.000 0.000; H 1.204 0.480 -0.695; C -0.740 0.382 -1.592; O -1.154 0.641 -2.617; C -1.479 -0.590 0.857; O -2.406 -0.959 1.393; C 0.410 1.374 1.083; O 0.715 2.254 1.732; C 0.996 -1.490 0.120; O 1.668 -2.404 0.165"}}, {"species": "CoH(CO)4⁺", "spin": "doublet", "⟨S²⟩_in_ωB97M-V": 0.77, "starts_relaxed": {"by the learned potential": 23, "by DFT": 3}, "in_ωB97X-D3(BJ)": {"parts": [{"part": "Co", "count": 1, "Hirshfeld_charge_e": 0.14, "Hirshfeld_spin": 0.97}, {"part": "H", "count": 1, "distances_Å": {"Co–H": 1.468}, "Hirshfeld_charge_e": 0.02, "Hirshfeld_spin": -0.04}, {"part": "CO", "count": 2, "distances_Å": {"Co–C": 1.879}, "Hirshfeld_charge_e": 0.21, "Hirshfeld_spin": 0.02}, {"part": "CO", "count": 1, "distances_Å": {"Co–C": 1.928}, "Hirshfeld_charge_e": 0.21, "Hirshfeld_spin": 0.01}, {"part": "CO", "count": 1, "distances_Å": {"Co–C": 1.982}, "Hirshfeld_charge_e": 0.2, "Hirshfeld_spin": 0.03}], "angles_degrees": {"C–Co–C": [97, 98, 100, 152], "C–Co–H": [79, 89, 174]}, "zero_point_energy_eV": 1.105, "atoms_Å": "Co 0.000 0.000 0.000; H 1.152 0.305 -0.857; C -0.833 0.939 -1.398; O -1.271 1.511 -2.255; C -1.549 -0.552 1.007; O -2.447 -0.863 1.596; C 0.485 1.556 1.127; O 0.810 2.446 1.721; C 1.273 -1.211 0.666; O 2.075 -1.905 1.023"}}, {"species": "CoH(CO)4⁻", "spin": "doublet", "⟨S²⟩_in_ωB97M-V": 0.78, "starts_relaxed": {"by the learned potential": 19, "by DFT": 4}, "in_ωB97X-D3(BJ)": {"parts": [{"part": "Co", "count": 1, "Hirshfeld_charge_e": -0.16, "Hirshfeld_spin": 0.45}, {"part": "H", "count": 1, "distances_Å": {"Co–H": 1.537}, "Hirshfeld_charge_e": -0.09, "Hirshfeld_spin": 0.03}, {"part": "CO", "count": 2, "distances_Å": {"Co–C": 1.76}, "Hirshfeld_charge_e": -0.17, "Hirshfeld_spin": 0.01}, {"part": "CO", "count": 1, "distances_Å": {"Co–C": 2.021}, "Hirshfeld_charge_e": -0.26, "Hirshfeld_spin": 0.47}, {"part": "CO", "count": 1, "distances_Å": {"Co–C": 1.795}, "Hirshfeld_charge_e": -0.16, "Hirshfeld_spin": 0.04}], "angles_degrees": {"C–Co–C": [92, 101, 119, 120], "C–Co–H": [84, 85, 175]}, "zero_point_energy_eV": 1.02, "atoms_Å": "Co 0.000 0.000 0.000; H 1.170 0.324 -0.943; C -1.020 0.269 -1.408; O -1.611 0.443 -2.384; C -1.579 -0.552 1.134; O -2.388 -1.391 1.057; C 0.604 1.406 0.937; O 1.096 2.319 1.437; C 0.779 -1.566 0.194; O 1.344 -2.570 0.247"}}], "notes_on_the_results": {"doubts": ["ωB97M-V lies 0.52 eV outside the other functionals' range for e⁻ + CoH(CO)4 → Co(CO)4⁺ + H⁻ + e⁻ (and over 0.3 eV for the adiabatic ionisation energy and 3 more thresholds), so the main value is unsure. In smaller compounds of transition metals where it did so, CCSD(T) usually lay towards the others.", "The double hybrid lies 1.99 eV outside the other functionals' range for e⁻ + CoH(CO)4 → Co(CO)4⁻ + H (and over 0.6 eV for the anion's vertical detachment energy, the adiabatic electron affinity, the vertical ionisation energy, the adiabatic ionisation energy and 8 more thresholds). Either side may be wrong, as where one determinant describes a species badly.", "In the reference determinant of B2GP-PLYP-D3(BJ), CoH(CO)4⁻ is a mixture of spins (⟨S²⟩ is 1.33, against 0.75 for a pure doublet), which makes B2GP-PLYP-D3(BJ) less sure.", "In the reference determinant of B2GP-PLYP-D3(BJ), Co(CO)4 is a mixture of spins (⟨S²⟩ is 1.35, against 0.75 for a pure doublet), which makes B2GP-PLYP-D3(BJ) less sure.", "The methods disagree on the spin of Co(CO)4⁺: the singlet is lower in B2GP-PLYP-D3(BJ), by up to 0.09 eV. The relaxed Co(CO)4⁺ is taken as the triplet in every method.", "In the reference determinant of B2GP-PLYP-D3(BJ), CoH(CO)3⁻ is a mixture of spins (⟨S²⟩ is 1.42, against 0.75 for a pure doublet), which makes B2GP-PLYP-D3(BJ) less sure."]}, "run_times": ["ωB97X-D3(BJ) relaxations of a neutral species, with its vibrations, and its single points in four functionals and with spin–orbit coupling, and its ions at that structure, its Hartree–Fock orbitals and its dipole in small fields, in PySCF, 3 runs (8 to 10 atoms): 695 to 2,097 s each on 8 vCPUs (AMD EPYC).", "search over the ions' shapes, conformers and spins, with the learned potential OrbMol-v2, 3 runs (8 to 10 atoms): 36 to 59 s each on 4 vCPUs (AMD EPYC).", "ωB97X-D3(BJ) relaxations of a cation, with its vibrations, and its single points in four functionals and with spin–orbit coupling, in PySCF, 3 runs (8 to 10 atoms): 1,321 to 1,910 s each on 8 vCPUs (AMD EPYC, Intel Xeon).", "ωB97X-D3(BJ) relaxations of an anion, with its vibrations, and its single points in four functionals and with spin–orbit coupling, in PySCF, 3 runs (8 to 10 atoms): 1,080 to 3,435 s each on 8 vCPUs (AMD EPYC, Intel Xeon).", "ωB97X-D3(BJ) relaxations of an anion, with its vibrations, and its single points in four functionals and with spin–orbit coupling, in PySCF, 2 runs (1 to 10 atoms): 4 to 1,460 s each on 4 vCPUs (AMD EPYC).", "ωB97X-D3(BJ) relaxations of a neutral species, with its vibrations, and its single points in four functionals and with spin–orbit coupling, and its ions at that structure, its Hartree–Fock orbitals and its dipole in small fields, in PySCF, 2 runs (1 to 2 atoms): 6 to 21 s each on 4 vCPUs (AMD EPYC).", "ωB97X-D3(BJ) relaxations of a cation, with its vibrations, and its single points in four functionals and with spin–orbit coupling, in PySCF, 2 runs (1 to 2 atoms): 4 to 26 s each on 4 vCPUs (AMD EPYC).", "ωB97X-D3(BJ) relaxations of an anion, in PySCF (2 atoms): 14 s on 4 vCPUs (AMD EPYC)."]}